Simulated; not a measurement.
{"formula": "Fe2Pd8In", "space_group": "C2/m", "property": "magnetic moments under pressure", "method": {"name": "r²SCAN, from cells of slightly less and more volume with the shape and atoms relaxed, at 0 K", "program": "dft", "known_error": "In our tests of r²SCAN on three strongly magnetic metals, the net moment's fall with pressure was within 12% of the measured one in two of them, but three times too small in YFe₂, and in 29 crystals whose d ln m/d ln V was 1 or more, another meta-GGA found no magnetic order in half, and typically differed by a factor of two in the rest."}, "notes": ["The remaining notes are on the crystal's structure and ground state.", "r²SCAN puts the magnetic metals Cr, Fe and Co too low in energy beside many of their compounds, so one that has been made can seem unstable, most of all where that element is among its competing phases.", "r²SCAN can give a metal moments that are too large, or that the real one lacks, and can choose the wrong order."], "values": {"log_moment_slope_with_log_volume": 0.23, "hydrostatic_bulk_modulus_GPa": 168}, "structure": {"cell": {"a": 13.893, "b": 3.984, "c": 6.201, "beta": 106.38}, "sites": [["Fe", "4i", 0.2768, 0, 0.3479], ["Pd", "4i", 0.1018, 0, 0.4677], ["Pd", "4i", 0.1821, 0, 0.921], ["Pd", "4i", 0.3506, 0, 0.7889], ["Pd", "4i", 0.4548, 0, 0.2728], ["In", "2a", 0, 0, 0]], "relaxed_in": "r²SCAN", "starting_structure": "a calculated one from the Alexandria database"}, "ground_state": {"method": "r²SCAN", "program": "dft", "energy_above_hull_meV_per_atom": 21, "magnetic_order": "ferromagnetic"}, "notes_on_the_results": {"notes": ["With 2% less and more volume (steps of 0.02 in ln V), and the shape and atoms relaxed, in the same magnetic order, the pressure changes by +3.54 and −3.17 GPa, which is a bulk modulus of 168 GPa. Each 1% of volume changes a by 0.30%, b by 0.37% and c by 0.34%, and the angles too.", "The integral of the spin density's size, which is 0.84 μB per atom, changes by −0.47% when squeezed and by +0.44% when stretched, so d ln m/d ln V is 0.23. The net moment changes by −0.041 and +0.040 μB per formula unit."]}, "run_times": {"this_property": ["r²SCAN relaxation in a fixed cell, 9 runs (11 atoms, 600 k-points, spin-polarised): from 33 s (1 step) to 82 s (3 steps) on 16 vCPUs, summing to 8.9 min."]}}